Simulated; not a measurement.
{"formula": "YCo3Ga2", "space_group": "P6/mmm", "property": "Raman spectrum", "method": {"name": "harmonic modes at Γ, from force constants by displacements in r²SCAN", "program": "The DFT code, with our own scripts for the modes and their symmetries", "known_error": "In our tests on 8 metals, half of 23 measured Raman lines were met within 2.1%, but three were 13 to 15% off."}, "notes": ["The lines' areas aren't calculated.", "Scattering by magnons is left out.", "The k-points can move a metal's low modes far: in our tests a denser mesh raised one by half in one metal, and made a large imaginary one real in another.", "The remaining notes are on the crystal's structure and ground state.", "A real form can lie above another if it is made at high pressure or temperature. DFT can also misrank two forms, as r²SCAN puts rutile above anatase, and hcp Co above bcc.", "r²SCAN puts the magnetic metals Cr, Fe and Co too low in energy beside many of their compounds, so one that has been made can seem unstable, most of all where that element is among its competing phases.", "r²SCAN can give a metal moments that are too large, or that the real one lacks, and can choose the wrong order."], "caution": "Some of these results are doubtful; see the notes after them.", "values": {"lines_allowed_by_symmetry": 9, "strongest_line_cm-1": null, "strongest_line_percent_of_area": null, "strongest_line_efficiency_1e-9_per_cm_per_sr": null, "total_efficiency_1e-9_per_cm_per_sr": null, "lines": [{"frequency_cm-1": 78, "symmetry": "E2g", "kinetic_energy_and_motion": "Ga 66%, Y 27%"}, {"frequency_cm-1": 113, "symmetry": "E1g", "kinetic_energy_and_motion": "Ga 51%, Co 49%"}, {"frequency_cm-1": 135, "symmetry": "A1g", "kinetic_energy_and_motion": "Ga 98%"}, {"frequency_cm-1": 146, "symmetry": "E2g", "kinetic_energy_and_motion": "Ga 41%, Co 31%, Y 28%"}, {"frequency_cm-1": 159, "symmetry": "A1g", "kinetic_energy_and_motion": "Co 98%"}, {"frequency_cm-1": 165, "symmetry": "E2g", "kinetic_energy_and_motion": "Co 64%, Y 31%"}, {"frequency_cm-1": 206, "symmetry": "E2g", "kinetic_energy_and_motion": "Ga 68%, Co 17%"}, {"frequency_cm-1": 232, "symmetry": "E2g", "kinetic_energy_and_motion": "Co 80%, Ga 20%"}, {"frequency_cm-1": 275, "symmetry": "E1g", "kinetic_energy_and_motion": "Co 51%, Ga 49%"}], "optical_modes_by_where_symmetry_allows_them": {"Raman": "2A1g + 2E1g + 5E2g", "infrared": "4A2u + 7E1u", "neither Raman nor infrared": "2A2g + 2B1g + 3B1u + B2g + 3B2u + 3E2u"}}, "structure": {"cell": {"a": 8.781, "c": 3.992}, "sites": [["Y", "1a", 0, 0, 0], ["Y", "2d", "1/3", "2/3", 0.5], ["Co", "3f", 0.5, 0, 0], ["Co", "6l", 0.1856, 0.3712, 0], ["Ga", "6k", 0.3073, 0, 0.5]], "relaxed_in": "r²SCAN", "starting_structure": "a measured one from the Crystallography Open Database"}, "ground_state": {"method": "r²SCAN", "program": "dft", "energy_above_hull_meV_per_atom": 76, "magnetic_order": "antiferromagnetic"}, "notes_on_the_results": {"notes": ["In r²SCAN the crystal has no gap, so any laser would be in resonance.", "A separate calculation of its harmonic spectrum, by frozen waves, found no imaginary mode at its own wavevectors.", "The remaining notes are on the crystal's structure and ground state.", "Another structure of this formula, one built by analogy with a form of TbCo₃Ga₂, in space group P-62m, lies 21 meV per atom below the crystal."]}, "run_times": {"this_property": ["r²SCAN finite-difference Γ-point phonons with their ground state (36 atoms, 252 k-points, spin-polarised): 2.2 h on 32 vCPUs (Intel Xeon)."]}}